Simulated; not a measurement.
{"property": "capture of carriers at a defect's level", "host": "crystalline InGaZnO₄, with Ga and Zn ordered in rows", "formula": "InGaZnO4", "space_group": "P2/m", "defect": "Sn on a site of Ga next to a vacancy of Ga", "symbol": "Sn_Ga–v_Ga", "level": "(0/-1)", "series": ["Capture at the levels of Sn_Ga–v_Ga in crystalline InGaZnO₄, with Ga and Zn ordered in rows", "Capture at the (0/-1) level of Sn_Ga in crystalline InGaZnO₄, with Ga and Zn ordered in rows, alone and with a neighbouring defect", "Capture at the (0/-1) level of v_Ga in crystalline InGaZnO₄, with Ga and Zn ordered in rows, alone and with a neighbouring defect"], "method": "Every value is calculated by DFT, and not measured, in our plane-wave PAW DFT code. Each is under its method's name: the screened hybrid HSE06; DD-r²SCAN, which is r²SCAN with a share of 1/ε∞ = 0.247 of unscreened exact exchange; the middle-range hybrid HISS; or plain r²SCAN, whose gap is too narrow. The cell has 168 sites, on r²SCAN's lattice, with one mean-value k-point and smooth cutoffs centred on 510 eV (HSE06 and HISS) and 540 eV (DD-r²SCAN and r²SCAN). Each charge's start came from a search of many sites, shapes and spins in r²SCAN and HSE06, on an earlier build. HSE06 relaxed those starts. To find two states that a downhill path joins, one charge's structure is then given the other charge and relaxed. Each method relaxed both states at those spins, and followed each along the line through the minima, with closed shells kept unpolarised. Lower electronic states were searched for at both minima's structures, and not at the other points. The points take a looser SCF tolerance than the default, which moved a test's energy by under 0.2 meV. Where the carrier leaves its orbital on the defect, the difference of the two curves is extended as a straight line. Levels have Kumagai and Oba's correction (Phys. Rev. B 89, 195205), and count from that method's own band edges. The ions beyond the cell are added, as a second vibration that a point charge displaces, to the relaxation energies, Huang–Rhys factors, light, barriers and cross-sections. Cross-sections follow Alkauskas, Yan and Van de Walle (Phys. Rev. B 90, 075202), on each method's anharmonic curves. All take HSE06's electron–phonon coupling with the bands within 26 meV of the edge, uncorrected for the cell's charge, and a point charge's Sommerfeld factor at HSE06's harmonic mean mass. That analysis is by our own code. There is no spin–orbit coupling, dispersion term, vibrational entropy or narrowing of the gap by vibrations.", "lab_check": {"result": "This kind missed most of the marks that were set before it was compared with measurements. Only its levels passed. The figures are HSE06's, mostly for Si, Ge and GaN, and no gate oxide or silicon nitride was checked.", "levels": "Passed in HSE06 and DD-r²SCAN, and missed in the other two. 55 of 57 were found, and missed by 0.13 eV on average (10% of the gap), and by up to 0.67. DD-r²SCAN's missed by 0.13, HISS's by 0.18 and r²SCAN's by 0.28. Differences within a host missed by 0.14 eV, which is 90% of their mean size, though those over 0.2 eV had the right sign in 93% of pairs. The only three in oxides (Ga₂O₃ and ZnO) were all about 0.4 eV too shallow (34 to 71% of their depth). HSE06's gaps of GaN and AlN are 8% too narrow, and the other hybrids' 5 to 16% too wide. Oxides' gaps may be further off.", "relaxation_energies": "Missed. 20 were too large by 0.17 eV on average (53% of the measured mean), as an offset and not a factor, and the other hybrids' were larger still. In GaN about 0.07 eV of that comes from how the measured ones are defined. Changes within a host were good to 28%, and those over 0.1 eV had the right sign in 96% of pairs. Ten phonon energies were 37% too low, largely as they leave out the ions beyond the cell.", "light": "Missed. All 16 energies were too low, by 0.45 eV on average (17%; DD-r²SCAN's missed by 12% and HISS's by 11%) and by up to 1.3 in ZnO, though changes over 0.2 eV within a host all had the right sign. Ten widths in GaN were within 11% on average, but their order was unreliable.", "cross_sections": "Missed badly. 30 of 44 got a value. The 16 that release under three times their relaxation energy were off by a median factor of 10, and by up to 10⁵. The other 14 were off by a median factor of about 6,000, and by up to 10¹⁰ or more, nearly all too low, as were all 7 at attractive centres.", "barriers": "Missed. The cross-sections' own had a value for only 11, which missed by 0.02 eV on average, or as much as their size. Of the 16 classical barriers on the curves, 8 were under 0.1 eV, and the rest were 0.12 to 2.3 eV. So a high barrier or a small cross-section here doesn't show that the real capture is slow."}, "known_error": "A random sample, of 69 levels of 25 defects, was repeated in HSE06 in a cell about twice as large, at one k-point. In gaps over 2 eV the levels moved by 0.3% of the gap on average, the relaxation energies by 1.5% of their mean and the barriers by 5% of theirs. In narrower gaps those were 1.3%, 7% and 27%, the last mostly in a few cases. Cross-sections typically moved under twofold, but at worst by over 10⁵ (in Ge). By the later, fuller set of those repeats, about one in nine distances between the minima, and one in seven Huang–Rhys factors, moved by 10% or more. Searching 26 crossings in all coordinates changed their barriers by about 20% of their mean, and lowered 5 by over 0.1 eV. In a small cell, VASP's HSE06 repeated 172 sums of the two relaxation energies to 0.3% of their mean in the wider gaps, and to 0.5% in the narrower. In one more it ended in another electronic state, and was 55% higher. A barrier that rests on an extended curve is rough. Searching 61 defects again, with three times the random moves, found a lower state at 7 of their 183 stable charges (4%).", "definitions": "Q is the mass-weighted distance along the straight line from the higher charge's minimum (x = 0) to the lower's (x = 1). A charge's relaxation energy is its energy at the other's structure above its own minimum. Its phonon energy is from the cell's curvature along Q about that minimum, and its Huang–Rhys factor counts the phonons in its relaxation. A barrier on the curves is the least classical energy at which the two states meet, with the carrier at its band's edge. Tunnelling or a crossing off the line can make a real activation energy far lower, and a repulsive centre's field adds to it. Marcus's is (released − λ)²/4λ, for the mean relaxation energy λ, where the two are within twofold. A capture is inverted if it releases more than the final charge's relaxation energy. Light's energies are vertical ones, between the level and that band's edge. They're given where they lie in the gap and both charges keep the carrier on the defect, and don't show that it glows. A width is at half height, for a Gaussian. It takes one vibration along the line for all those in the cell, and so is narrower than they would give wherever soft and stiff ones both take part. A cross-section is for direct capture by many phonons alone, into one final structure, and is the coefficient over √(3kT/m), with the density-of-states mass. It leaves out capture through excited or hydrogen-like states, other vibrations, Auger capture and light, so a real one can be far larger. The carrier is taken to be in its band, though many oxides trap holes by themselves. A host's atom between the sites, with an empty site beside it, has sometimes just swung aside by about 1 Å, with its bonds whole. A small v is a vacancy.", "notes_with_values_in_HSE06_unless_they_name_another_method": ["Some of these results are doubtful; see the notes after them."], "band_gap_eV": {"HSE06": 3.02, "DD-r²SCAN": 4.08, "HISS": 4.04, "r²SCAN": 1.79}, "level_above_valence_band_eV": {"HSE06": 1.09, "DD-r²SCAN": 1.74, "HISS": 1.63, "r²SCAN": 0.35}, "distance_between_the_minima_u½Å": {"HSE06": 3.22, "DD-r²SCAN": 3.58, "HISS": 3.69, "r²SCAN": 0.96}, "longest_move_of_an_atom_Å": {"HSE06": 0.23, "DD-r²SCAN": 0.28, "HISS": 0.28, "r²SCAN": 0.05}, "part_of_each_relaxation_energy_from_ions_beyond_the_cell_eV": 0.26, "states": [{"charge": 0, "net_spin_μB": 2, "structure_in_HSE06": "One Sn lies on a 5-fold site of Ga, with 5 O at 1.94 to 2.07 Å. A 5-fold site of Ga is empty, 3.00 Å from the Sn.", "relaxation_energy_eV": {"HSE06": 0.82, "DD-r²SCAN": 1.04, "HISS": 1.18, "r²SCAN": 0.36}, "phonon_energy_meV": {"HSE06": 23, "DD-r²SCAN": 24, "HISS": 25, "r²SCAN": 31}, "Huang_Rhys_factor": {"HSE06": 27.0, "DD-r²SCAN": 36.0, "HISS": 41.0, "r²SCAN": 7.0}}, {"charge": -1, "net_spin_μB": 1, "structure_in_HSE06": "One Sn lies on a 5-fold site of Ga, with 5 O at 1.94 to 2.06 Å. A 5-fold site of Ga is empty, 3.01 Å from the Sn.", "relaxation_energy_eV": {"HSE06": 1.11, "DD-r²SCAN": 1.35, "HISS": 1.44, "r²SCAN": 0.39}, "phonon_energy_meV": {"HSE06": 29, "DD-r²SCAN": 29, "HISS": 30, "r²SCAN": 34}, "Huang_Rhys_factor": {"HSE06": 33.0, "DD-r²SCAN": 41.0, "HISS": 44.0, "r²SCAN": 7.5}}], "electron_capture": {"reaction": "Sn_Ga–v_Ga(0) + e⁻ → Sn_Ga–v_Ga(-1)", "centre": "neutral", "energy_released_eV": {"HSE06": 1.93, "DD-r²SCAN": 2.34, "HISS": 2.41, "r²SCAN": 1.44}, "barrier_rests_on_an_extended_curve_in": "HSE06 and DD-r²SCAN", "Marcus's_barrier_eV": {"HSE06": 0.24, "DD-r²SCAN": 0.27, "HISS": 0.23, "r²SCAN": 0.76}, "emitted_light_eV": {"HSE06": 0.81, "DD-r²SCAN": 0.99, "HISS": 0.97, "r²SCAN": 1.05}, "its_width_at_0_K_eV": {"DD-r²SCAN": 0.51, "HISS": 0.52, "r²SCAN": 0.36}, "absorbed_light_that_frees_the_carrier_eV": {"HSE06": 2.74, "DD-r²SCAN": 3.39, "HISS": 3.59}, "direct_multiphonon_cross_section_at_300_K_cm²": {"HSE06": 2.8e-17, "DD-r²SCAN": 5.1e-18, "HISS": 7.2e-18, "r²SCAN": 1.3e-21}, "its_range_among_the_hybrids_in_decades": 0.7, "in_HSE06": {"coupling_eV_per_u½Å": 0.0071, "coupling_taken_at": "Sn_Ga–v_Ga(-1)", "Sommerfeld_factor_at_300_K": 1.0, "coefficient_at_300_K_cm³_per_s": 6.6e-10, "cross_section_cm²": {"150 K": 1.1e-17, "450 K": 5e-17}, "its_activation_energy_near_300_K_eV": 0.04}}, "hole_capture": {"reaction": "Sn_Ga–v_Ga(-1) + h⁺ → Sn_Ga–v_Ga(0)", "centre": "attractive", "energy_released_eV": {"HSE06": 1.09, "DD-r²SCAN": 1.74, "HISS": 1.63, "r²SCAN": 0.35}, "barrier_rests_on_an_extended_curve_in": "HSE06, DD-r²SCAN and HISS", "barrier_on_the_curves_eV": {"HSE06": 0.04, "HISS": 0.08, "r²SCAN": 0.0}, "Marcus's_barrier_eV": {"HSE06": 0.0, "DD-r²SCAN": 0.06, "HISS": 0.02, "r²SCAN": 0.0}, "emitted_light_eV": {"HSE06": 0.28, "DD-r²SCAN": 0.7, "HISS": 0.45}, "its_width_at_0_K_eV": {"DD-r²SCAN": 0.39}, "absorbed_light_that_frees_the_carrier_eV": {"HSE06": 2.21, "DD-r²SCAN": 3.09, "HISS": 3.07, "r²SCAN": 0.74}, "doubts_on_the_cross_section": "In HSE06 and HISS the curves cross close to the minimum at which the coupling was taken, where a coupling that is linear in the move vanishes, so the cross-section may be off tenfold or more, mostly by being too small. An attractive centre often captures much faster through its hydrogen-like states.", "direct_multiphonon_cross_section_at_300_K_cm²": {"HSE06": 6e-15, "DD-r²SCAN": 2.7e-16, "HISS": 3.3e-15}, "its_range_among_the_hybrids_in_decades": 1.3, "in_HSE06": {"coupling_eV_per_u½Å": 0.034, "coupling_taken_at": "Sn_Ga–v_Ga(-1)", "Sommerfeld_factor_at_300_K": 18.0, "coefficient_at_300_K_cm³_per_s": 4.9e-08, "cross_section_cm²": {"150 K": 7.2e-15, "450 K": 5.7e-15}, "its_activation_energy_near_300_K_eV": 0.0}}, "agreement_between_methods": {"the_level_lies": {"in the gap's lower half": "HSE06, DD-r²SCAN, HISS and r²SCAN"}, "the_lower_barrier_on_the_curves_is": {"the hole's": "HSE06, HISS and r²SCAN", "neither, within 0.05 eV or both too high": "DD-r²SCAN"}, "the_electron's_capture_is": {"inverted": "HSE06, DD-r²SCAN, HISS and r²SCAN"}, "the_hole's_capture_is": {"inverted": "HSE06, DD-r²SCAN and HISS", "not inverted": "r²SCAN"}, "range_of_λ_among_the_hybrids_as_percent_of_its_mean": 30}, "atoms_in_HSE06": {"orbital_that_takes_the_carrier": "By Löwdin's projections at x = 0.5 and one k-point, which can make like atoms differ, it has 64% on O8 (mostly p) and 10% on O9 (mostly p), and 3% on the half of the atoms that is furthest from the defect.", "bonds_and_near_distances_that_change_most_Å_from_0_to_-1": ["Zn1–O8 2.320 → 2.010", "Ga2–O9 2.227 → 2.409", "O8–O6 3.175 → 3.343", "Zn1–O10 1.976 → 2.112", "O8–Zn2 1.991 → 1.886", "Ga2–O8 1.882 → 1.787", "O8–O2 3.656 → 3.748", "O1–O6 4.550 → 4.635", "Ga1–O9 1.881 → 1.814"], "shortest_distances_between_a_vacancy's_neighbours_Å": ["O–O 3.00 → 3.05 (2.72 in the perfect crystal)", "O–O 3.01 → 3.05 (2.72 in the perfect crystal)", "O–O 3.02 → 3.06 (2.61 in the perfect crystal)", "O–O 3.17 → 3.17 (2.85 in the perfect crystal)", "O–O 3.18 → 3.34 (2.85 in the perfect crystal)", "O–O 3.33 → 3.35 (2.91 in the perfect crystal)"], "columns": "atom | place at x = 0, in Å from the defect's middle | move to x = 1, in Å | moments at x = 0 and 1, in μB | Bader charges likewise", "nearest_atoms": ["Sn1 | -0.81 -0.47 1.18 | -0.01 0.00 0.00 | 0.00 0.00 | 2.53 2.52", "O1 | 0.87 0.51 1.27 | -0.01 -0.03 0.08 | 0.01 0.01 | -1.30 -1.30", "O2 | -1.06 -0.61 -0.78 | -0.01 0.00 0.01 | 0.00 0.00 | -1.29 -1.29", "O3 | -2.52 0.59 1.18 | -0.02 0.00 0.00 | 0.00 0.00 | -1.34 -1.34", "O4 | -0.75 -2.48 1.18 | 0.00 0.00 -0.02 | 0.00 0.00 | -1.34 -1.34", "O5 | -0.87 -0.50 3.24 | -0.03 -0.01 0.00 | 0.00 0.00 | -1.32 -1.33", "O6 | 0.85 0.49 -3.28 | 0.01 -0.03 -0.01 | 0.04 0.02 | -1.25 -1.26", "O7 | 2.60 -0.66 -0.90 | 0.00 0.00 0.01 | 0.77 0.77 | -0.80 -0.80", "O8 | 0.73 2.58 -0.90 | 0.03 0.09 0.11 | 0.78 0.00 | -0.80 -1.31", "Zn1 | 0.86 2.42 1.41 | -0.03 0.02 -0.20 | 0.03 0.00 | 1.37 1.37", "Zn2 | 2.52 3.36 -1.26 | -0.06 -0.04 0.00 | 0.02 0.00 | 1.36 1.35", "Ga1 | -2.48 2.46 1.31 | -0.04 0.01 0.03 | 0.00 0.00 | 1.99 1.99", "Ga2 | -0.94 3.38 -1.24 | 0.10 -0.04 0.02 | 0.01 0.00 | 1.99 1.97", "O9 | -0.84 3.32 0.99 | -0.11 0.04 0.20 | 0.07 0.00 | -1.30 -1.35", "O10 | 0.87 2.44 3.39 | 0.00 0.01 -0.07 | 0.00 0.00 | -1.31 -1.29"]}, "curves_in_HSE06": {"columns": "x | Q in u½Å | the cell's energy in eV above its own minimum, of Sn_Ga–v_Ga(0) | of Sn_Ga–v_Ga(-1). Brackets mark a point that the curve leaves out, as one charge's electrons are changing their state there or before it, and a dash one that wasn't obtained.", "points": ["-1.83 | -5.89 | 2.609 | –", "-1.36 | -4.39 | 1.411 | –", "-0.91 | -2.94 | 0.613 | –", "-0.47 | -1.50 | 0.154 | (1.115)", "0.00 | 0.00 | 0.000 | (0.852)", "0.25 | 0.80 | 0.041 | 0.536", "0.50 | 1.61 | 0.158 | 0.246", "0.75 | 2.41 | 0.335 | 0.064", "1.00 | 3.22 | 0.556 | 0.000", "1.37 | 4.42 | (0.965) | 0.160", "1.71 | 5.51 | (1.524) | 0.629", "2.04 | 6.55 | – | 1.437", "2.34 | 7.54 | – | 2.649"]}, "host_crystal": {"primitive_cell_Å": ["6.6346 0.0248 0.0275", "-1.6479 2.8543 0.0000", "1.6985 0.9806 8.6074"], "supercell_matrix": [[-2, -3, 1], [0, 3, -1], [-1, -3, -1]], "nearest_image_Å": 13.2, "means_over_directions_in_r²SCAN": {"optical_permittivity": 4.05, "static_permittivity": 11.9, "mean_longitudinal_optical_phonon_meV": 70}, "masses_of_one_band_and_valley_in_HSE06": {"electron": {"density_of_states": 0.25, "harmonic_mean": 0.25}, "hole": {"density_of_states": 2.1, "harmonic_mean": 1.7}}}, "notes_on_the_results": {"notes_with_values_in_HSE06_unless_they_name_another_method": ["Sn_Ga–v_Ga(0) is never the lowest charge (a negative U), by at least 0.23 eV: +1 and -2 are equal at 1.31 eV from the valence band's edge.", "In the search for starts Sn_Ga–v_Ga(0) had another spin within 0.1 eV, so its spin is undecided.", "Sn_Ga–v_Ga(-1) is never the lowest charge (a negative U), by at least 0.01 eV: +1 and -2 are equal at 1.31 eV from the valence band's edge.", "In HSE06 the carrier changes its orbital on the defect between the minima. The curves keep to one orbital, so barriers beyond that change are less sure."]}, "run_times": ["HSE06 relaxation and search for lower electronic states in our DFT code, 3 runs (167 atoms): 33 to 42 s each on one H100.", "HSE06 in our DFT code: both charges' relaxations, the points of both curves, and the searches for lower electronic states (167 atoms): 377 s on one H100.", "HSE06 relaxation of the perfect supercell, and band edges in the primitive cell, in our DFT code (168 atoms): 20 s on one H200.", "HSE06 electron–phonon couplings with the band edges in our DFT code (167 atoms): 234 s on one H100.", "DD-r²SCAN in our DFT code: both charges' relaxations, the points of both curves, and the searches for lower electronic states (167 atoms): 499 s on one H100.", "DD-r²SCAN relaxation of the perfect supercell, and band edges in the primitive cell, in our DFT code (168 atoms): 27 s on one H200.", "HISS in our DFT code: both charges' relaxations, the points of both curves, and the searches for lower electronic states (167 atoms): 405 s on one H100.", "HISS relaxation of the perfect supercell, and band edges in the primitive cell, in our DFT code (168 atoms): 41 s on one H200.", "r²SCAN in our DFT code: both charges' relaxations, the points of both curves, and the searches for lower electronic states (167 atoms): 1,489 s on 32 vCPUs (AMD EPYC 9755).", "r²SCAN relaxation of the perfect supercell, and band edges in the primitive cell, in our DFT code (168 atoms): 18 s on 32 vCPUs (AMD EPYC)."]}